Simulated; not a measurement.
{"formula": "RaAl2Br8", "space_group": "P2/c", "property": "one free layer's structure and bands, and the energy to peel it off the crystal", "method": {"name": "r²SCAN+rVV10, with HSE06 for the gap that is marked so", "program": "dft", "known_error": "In our tests its exfoliation energies lay within the wide scatter of measurements for three crystals and 35% under the one measurement for a fourth, the gaps of 11 monolayers were on average a fifth narrower than tunnelling spectra give on a substrate (which itself narrows them), and the ionisation energies of three dichalcogenides were within 0.15 eV of the usual values on a substrate, so that with the narrow gaps their affinities came out 0.4 to 0.6 eV too large, while wide-gap BN's ionisation energy was 1.5 eV too small. Those tests were all without HSE06."}, "notes": ["The layer's other figures leave out spin–orbit coupling.", "The shortest contact between the crystal's layers is Br–Br.", "The layer was relaxed with about 14 Å of vacuum between its images, keeping its symmetry, and wasn't tested for distortions or unstable vibrations. Its cell is converged to about 0.3% by its stress, with any steps made between relaxations in fixed cells.", "The space group and the ground state are the bulk crystal's, as are the sizes of the errors in the later notes, though their warnings about the method hold for the layer too.", "The remaining notes are on the crystal's structure and ground state.", "Nearly all the compounds of Ra from which the hull is built are copies of like elements' compounds, so a missing competing phase is likelier than usual.", "The gap of a halide in r²SCAN+rVV10 is typically 25 to 35% too narrow, by our tests."], "caution": "Some of these results are doubtful; see the notes after them.", "structure": {"free_layer": {"layer_group_in_its_standard_setting": "p2/b11", "cell": {"a": 7.497, "b": 13.058, "gamma": 90.0}, "columns": ["element", "x", "y", "height_Å"], "atoms": [["Ra", 0.1561, 0.25, 0.0], ["Ra", 0.8439, 0.75, 0.0], ["Al", 0.2675, 0.9174, -1.736], ["Al", 0.7325, 0.4174, -1.736], ["Al", 0.2675, 0.5826, 1.736], ["Al", 0.7325, 0.0826, 1.736], ["Br", 0.0462, 0.8289, -2.852], ["Br", 0.9538, 0.3289, -2.852], ["Br", 0.2729, 0.0847, -2.469], ["Br", 0.7271, 0.5847, -2.469], ["Br", 0.4589, 0.3461, -2.218], ["Br", 0.5411, 0.8461, -2.218], ["Br", 0.2094, 0.59, -0.54], ["Br", 0.7906, 0.09, -0.54], ["Br", 0.2094, 0.91, 0.54], ["Br", 0.7906, 0.41, 0.54], ["Br", 0.4589, 0.1539, 2.218], ["Br", 0.5411, 0.6539, 2.218], ["Br", 0.2729, 0.4153, 2.469], ["Br", 0.7271, 0.9153, 2.469], ["Br", 0.0462, 0.6711, 2.852], ["Br", 0.9538, 0.1711, 2.852]], "relaxed_in": "r²SCAN+rVV10"}, "bulk_crystal": {"cell": {"a": 8.391, "b": 7.396, "c": 13.069, "beta": 103.9}, "sites": [["Ra", "2e", 0, 0.1422, 0.25], ["Al", "4g", 0.2184, 0.2851, 0.9504], ["Br", "4g", 0.0609, 0.2251, 0.6021], ["Br", "4g", 0.2783, 0.428, 0.4014], ["Br", "4g", 0.3015, 0.2677, 0.1319], ["Br", "4g", 0.3544, 0.0772, 0.8708]], "relaxed_in": "r²SCAN+rVV10", "starting_structure": "a guess, made by putting other elements into another crystal's structure, with its cell estimated from like compounds, by learned potentials and a fit to DFT's volumes"}}, "values": {"exfoliation_energy_meV_per_Å2": 8.5, "exfoliation_energy_meV_per_atom": 37, "layer_band_gap_eV": 5.13, "layer_gap_is_direct": true, "layer_valence_top_at": "Γ", "layer_conduction_bottom_at": "Γ", "layer_band_gap_hse06_eV": 5.67, "layer_band_gap_with_spin_orbit_eV": 5.1, "layer_ionisation_energy_eV": 7.61, "layer_electron_affinity_eV": 2.48, "layer_magnetic_order": "none", "layer_thickness_between_outermost_nuclei_Å": 5.7, "layer_strain_when_freed_percent": {"least": -0.1, "greatest": 1.4}, "layer_spacing_in_the_crystal_Å": 8.15, "shortest_contact_between_layers_Å": 3.84}, "ground_state": {"method": "r²SCAN+rVV10", "program": "dft", "energy_above_hull_meV_per_atom": 0, "magnetic_order": "none"}, "notes_on_the_results": {"notes": ["Where the edges lie is less sure than the gap, since other valleys may come close.", "In HSE06, by the DFT code, at the same positions and without spin–orbit coupling, the layer's gap is 5.67 eV, direct or nearly so. The crystal's gap in HSE06 is 5.45 eV.", "In the DFT code's r²SCAN+rVV10, the layer's gap is 5.10 eV with spin–orbit coupling and 5.13 eV without.", "The remaining notes are on the crystal's structure and ground state.", "The crystal's relaxation moved far from the starting structure."]}, "run_times": {"this_property": ["r²SCAN+rVV10 single point, 13 runs (22 atoms): from 22 s (24 k-points) to 1.7 min (6 k-points, cell with vacuum) on 16 vCPUs (Intel Xeon), summing to 9.6 min.", "r²SCAN+rVV10 relaxation in a fixed cell, 4 runs (22 atoms, 6 k-points, cell with vacuum): from 2.5 min (4 steps) to 5.9 min (7 steps) on 16 vCPUs (Intel Xeon), summing to 17 min.", "r²SCAN+rVV10 single point with band energies, 4 runs (22 atoms, 6 k-points, cell with vacuum): from 88 s to 2.5 min (both of those: bands at 32 k-points) on 16 vCPUs (Intel Xeon), summing to 7.8 min.", "HSE06 single point with band energies (22 atoms, 4 k-points, bands at 1 k-point, cell with vacuum): 47 s on 32 vCPUs (Intel Xeon).", "HSE06 single point (22 atoms, 8 k-points): 21 s on 32 vCPUs (Intel Xeon).", "r²SCAN+rVV10+SOC single point with band energies (22 atoms, 4 k-points, bands at 11 k-points, cell with vacuum): 6.3 min on 16 vCPUs (Intel Xeon).", "Together these used 12 vCPU-hours."]}}